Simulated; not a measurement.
{"formula": "Cr3PdN", "space_group": "P-4m2", "property": "surface energy and work function", "of": {"face": "(1 0 1)", "terminations": ["2 Cr, with CrPdN at 1.35 Å beneath it as cut", "CrPdN, with 2 Cr at 1.35 Å beneath it as cut"]}, "method": {"name": "r²SCAN on a slab", "program": "dft", "known_error": "In our r²SCAN tests on four faces of Fe and Ni, work functions were 0.25 to 1.0 eV too low, and Fe's mean surface energy matched measurement; other magnets' are untested."}, "notes": ["The slab was started in the crystal's magnetic order, and no other was tried at the face.", "The surface stress is rough: in our test on one face of a metal, it went from 0.8 to 1.9 N/m with the mesh and the thickness.", "The moments are sizes, for each element's outermost atoms, however deep those lie. Each is within a sphere whose radius is about 0.4 of its atom's shortest bond, so a change in that bond at the face changes the value by that alone.", "The slab's two sides differ, so its energy and stress are their means, and any pair of numbers is in the order of the terminations.", "The slab is bare and stoichiometric. A learned potential (PET-OMat) chose its cut and starting positions, from which r²SCAN relaxed it, with its middle held. A reconstruction may have been missed, and no other thickness was tried.", "The remaining notes are on the crystal's structure and ground state.", "A non-collinear magnetic order, of which none was calculated, may be lower.", "r²SCAN can give a metal moments that are too large, or that the real one lacks, and can choose the wrong order.", "r²SCAN's large moments on Cr made several metals' volumes over 5% too large in our tests.", "r²SCAN puts the magnetic metals Cr, Fe and Co too low in energy beside many of their compounds, so this crystal's energy above the hull may be too high."], "values": {"mean_surface_energy_J_per_m2": 2.16, "work_function_eV": [4.08, 4.35], "mean_tensile_surface_stress_averaged_over_directions_N_per_m": 1.8, "outer_atoms_move_out_from_slab_middle_A": [{"Cr": 0.0}, {"Cr": 0.02, "N": 0.02, "Pd": -0.2}], "moment_within_spheres_of_topmost_atoms_μB": [{"Cr": {"least": 2.75, "greatest": 3.17}}, {"Cr": 2.5}], "their_moment_within_spheres_in_the_crystal_μB": [{"Cr": 2.53}, {"Cr": 2.46}]}, "structure": {"cell": {"a": 3.943, "c": 4.037}, "sites": [["Cr", "1a", 0, 0, 0], ["Cr", "2g", 0, 0.5, 0.4733], ["Pd", "1b", 0.5, 0.5, 0], ["N", "1d", 0, 0, 0.5]], "relaxed_in": "r²SCAN", "starting_structure": "a calculated one from the Materials Project", "slab": {"atoms": 40, "thickness_A": 11.3, "surface_cell": {"a": 3.94, "b": 11.29, "gamma": 90.0}}}, "ground_state": {"method": "r²SCAN", "program": "dft", "energy_above_hull_meV_per_atom": 24, "magnetic_order": "antiferromagnetic"}, "notes_on_the_results": {"notes": ["The cut breaks 27.0 Cr–Cr (2.75 to 2.90 Å), 27.0 Cr–Pd (2.75 to 2.90 Å) and 9.0 Cr–N (1.97 to 2.02 Å) bonds per nm², for the two new faces together.", "Another cut of this face gives 2.2 J/m², as the mean of its two sides.", "The remaining notes are on the crystal's structure and ground state.", "The crystal's relaxation began in space group Pm-3m with 5 atoms in the primitive cell, and didn't keep that symmetry."]}, "run_times": {"this_property": ["The learned potential PET-OMat, first guess at the structure, which DFT may not use (10 atoms): 15 s on 4 vCPUs (AMD EPYC).", "The learned potential PET-OMat, screening and relaxations of candidate slabs, 3 runs (at most 96 atoms): from 30 s (1 face) to 3.2 min (12 faces) on 16 vCPUs (Intel Xeon), summing to 4.2 min.", "r²SCAN relaxation in a fixed cell, 4 runs (spin-polarised, cell with vacuum): from 86 s (20 atoms, 100 k-points, 6 steps) to 5.1 min (40 atoms, 40 k-points, 8 steps) on 16 vCPUs (AMD EPYC), summing to 12 min.", "r²SCAN single point, 7 runs (spin-polarised): from 23 s (10 atoms, 1,764 k-points) to 3.0 min (40 atoms, 70 k-points, cell with vacuum) on 16 vCPUs (AMD EPYC), summing to 8.8 min.", "Together these used 6.8 vCPU-hours.", "These runs were for 4 cuts of its faces together."]}}